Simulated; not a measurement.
{"formula": "K3NpO4(OH)2·2H2O", "space_group": "P2_1/c", "property": "spin–orbit splittings at the band edges", "method": {"name": "r²SCAN with spin–orbit coupling", "program": "dft", "known_error": "In our tests on 11 semiconductors with no atom heavier than tellurium, r²SCAN's split-off energies were typically 5% under the measured ones (in Carrier and Wei, arXiv:cond-mat/0403409), while its gaps are usually too narrow, and its spin splittings have had only one test against measurement (Sakano et al., arXiv:1205.3005)."}, "notes": ["The bands, and so the gap, were made self-consistent with spin–orbit coupling, with no atom moved.", "The crystal has an inversion, which with time reversal keeps every level twofold, so no band's spins are split.", "Coordinates of k are in the reciprocal axes of the conventional cell.", "The remaining notes are on the crystal's structure and ground state.", "Where empty 5f levels set the gap, that in r²SCAN can be far narrower than a hybrid functional's, and we haven't tested it against measurement.", "With spin–orbit coupling a gap in r²SCAN is usually too narrow, so it needn't be nearer the real one than the gap without."], "structure": {"cell": {"a": 7.8, "b": 8.35, "c": 7.712, "beta": 119.4}, "sites": [["K", "2a", 0, 0, 0], ["K", "4e", 0.4133, 0.1943, 0.4595], ["Np", "2c", 0, 0, 0.5], ["O", "4e", 0.1347, 0.1954, 0.5793], ["O", "4e", 0.1714, 0.5657, 0.903], ["O", "4e", 0.224, 0.6048, 0.3206], ["O", "4e", 0.4467, 0.5025, 0.6879], ["H", "4e", 0.1916, 0.7155, 0.3328], ["H", "4e", 0.3634, 0.5406, 0.5479], ["H", "4e", 0.4306, 0.5378, 0.3032]], "relaxed_in": "r²SCAN", "starting_structure": "a calculated one from the Materials Project"}, "values": {"r²SCAN_gap_without_the_coupling_eV": 1.81, "r²SCAN_gap_with_the_coupling_eV": 1.49, "valence_top_at": "zone-boundary point k = (0.5, 0, 0)", "conduction_bottom_at": "zone-boundary point k = (0.5, 0.5, −0.5)", "valence_spin_splitting_meV": 0, "valence_spin_splitting_coefficient_α_eV_Å": 0, "conduction_spin_splitting_meV": 0, "conduction_spin_splitting_coefficient_α_eV_Å": 0}, "ground_state": {"method": "r²SCAN", "program": "dft", "energy_above_hull_meV_per_atom": 0, "magnetic_order": "none"}, "notes_on_the_results": {"notes": ["Without the coupling, the valence edge at the zone-boundary point k = (0.5, 0, 0) has three levels within 255 meV. With it, the second pair of levels there lies 141 meV lower than the first, and the third 399 meV lower. The closest fit to one threefold level has a split-off energy of 273 meV. That doesn't count as a value, since without the coupling another level lies only 66 meV beyond them, and may be among those pairs.", "Without the coupling, the conduction edge isn't a threefold level that lies clear of the other bands, so it gets no split-off energy."]}, "run_times": {"this_property": ["r²SCAN+SOC single point with band energies (36 atoms, 3×3×3 k-mesh, with a search for the band edges over many further k-points): 10 min on 16 vCPUs (AMD EPYC)."]}}